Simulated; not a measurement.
{"formula": "C10H10AgF6N4PS", "space_group": "P2_12_12", "property": "band gap", "method": {"name": "HSE06, without phonons or spin–orbit coupling, but for the values that name the coupling", "program": "dft", "known_error": "In our tests on crystals other than halides to which it gave 4 to 6 eV, HSE06 missed 14 measured band gaps by 0.4 eV on average, nearly always too narrow, and 28 edges of absorption by as much, either way."}, "notes": ["HSE06's band edges were sought on its k-mesh, at points where the ground state's bands lie at or near their edges, and where its own levels pointed to a narrower gap. So a place that symmetry doesn't fix is usually taken from those bands, and is only rough.", "Coordinates of k are in the reciprocal axes of the conventional cell."], "values": {"band_gap_eV": 4.02, "gap_type": "indirect, but nearly direct", "valence_top_at": "Γ", "conduction_bottom_at": "near k = (0.37, 0.04, 0.5)", "least_direct_gap_eV": 4.04, "least_direct_gap_at": "near k = (0.37, 0.04, 0.5)", "band_gap_with_spin_orbit_eV": 3.98}, "structure": {"cell": {"a": 7.817, "b": 8.846, "c": 9.827}, "sites": [["Ag", "2a", 0, 0, 0.0075], ["C", "4c", 0.0527, 0.2342, 0.2581], ["C", "4c", 0.1363, 0.3464, 0.3293], ["C", "4c", 0.1619, 0.0685, 0.675], ["C", "4c", 0.1827, 0.3097, 0.0628], ["C", "4c", 0.2444, 0.4421, 0.2569], ["P", "2b", 0, 0.5, 0.7258], ["N", "4c", 0.0749, 0.2155, 0.1236], ["N", "4c", 0.2323, 0.9222, 0.8772], ["H", "4c", 0.0346, 0.843, 0.308], ["H", "4c", 0.1045, 0.1449, 0.7493], ["H", "4c", 0.1177, 0.3599, 0.4377], ["H", "4c", 0.2046, 0.2943, 0.9549], ["H", "4c", 0.2488, 0.1333, 0.6103], ["S", "2a", 0, 0, 0.5577], ["F", "4c", 0.058, 0.6186, 0.8417], ["F", "4c", 0.0594, 0.6181, 0.6092], ["F", "4c", 0.1903, 0.4267, 0.7256]], "relaxed_in": "r²SCAN+rVV10", "starting_structure": "a measured one from the Crystallography Open Database"}, "ground_state": {"method": "r²SCAN+rVV10", "program": "dft", "energy_above_hull_meV_per_atom": 210, "band_gap_eV": 2.83, "magnetic_order": "none"}, "notes_on_the_results": {"notes": ["The gap with spin–orbit coupling is HSE06's, less the 0.04 eV that the coupling takes from the gap in r²SCAN on this structure."]}, "run_times": {"this_property": ["HSE06 single point with band energies (66 atoms, 3×3×3 k-mesh, bands at 9 k-points): 66 s on 32 vCPUs (AMD EPYC).", "r²SCAN single point, 2 runs (66 atoms): 16 s (3×3×3 k-mesh) and 34 s (72 k-points) on 16 vCPUs (AMD EPYC).", "r²SCAN single point with band energies, 3 runs (66 atoms, 3×3×3 k-mesh): from 22 s (bands at 10 k-points) to 43 s (bands at 43 k-points) on 16 vCPUs (AMD EPYC), summing to 95 s.", "r²SCAN+SOC single point with band energies (66 atoms, 3×3×3 k-mesh, with a search for the band edges over many further k-points): 4.1 min on 16 vCPUs (AMD EPYC).", "Together these used 2.3 vCPU-hours.", "Of these, the runs added for a study of the band edges with spin–orbit coupling (methods run: r²SCAN, r²SCAN+SOC) used 1.7 vCPU-hours.", "A calculation may also rest on runs that weren't added for it."]}}